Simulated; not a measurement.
{"property": "how strain changes a point defect's energies", "host": "B2 RuAl", "formula": "RuAl", "defect": "Nb on a site of Al", "symbol": "Nb_Al", "method": "Plane-wave PAW DFT, in a supercell of 128 sites with 6×6×6 k-points, Methfessel–Paxton smearing of 0.2 eV and the defect's own symmetry, at 0 K and without vibrations, dispersion or spin–orbit coupling. It started on that site and was rattled and relaxed, and no other site was searched. PBEsol relaxed the atoms to 0.005 eV/Å without strain, and to 0.01 at each strain of the series. r²SCAN and RPBE each moved the atoms again, without strain. Each method has its own lattice and elastic constants, and its cutoff's middle is 390 eV in PBEsol, 450 eV in r²SCAN and 390 eV in RPBE. Each relaxed cell was searched for lower electronic states of that symmetry. A strained one starts from the unstrained structure and magnetic order, so another form may come lower under strain. Dipoles come from the stress less the perfect supercell's, averaged over the defect's own symmetry.", "known_error": "On about 4×4×4 k-points the main method (PBEsol, or RPBE in Fe, Co and Ni) missed 63 measured volumes of solutes and vacancies in elemental metals by just over 25% of their mean size on average, with every clear sign right, which narrowly fails a mark that was set beforehand. It was worst in iron and for both vacancies that were checked, whose contractions came out about twice the measured ones. No compound was checked. The series' departures from straight lines depend on the k-mesh, and are unsure.", "definitions": "Strain and stress are positive in tension. The conventional cell's a lies along x and its b in the plane of x and y, and tensors are listed as xx, yy, zz, yz, xz and xy. The elastic dipole is minus the formation energy's slope in the strain, with the atoms' chemical potentials fixed. The relaxation volume is that energy's slope in the pressure, where 1 Å³ is 6.24 meV/GPa. It's the crystal's change of volume at a fixed number of sites. An atom's listed neighbours are only its nearest, and may leave out bonds that are over about a tenth longer. Under biaxial strain the crystal is a film on the named plane with a free face, and under uniaxial stress a bar along the named direction with free sides, both by linear elasticity.", "notes": [], "host_crystal": {"space_group": "Pm-3m", "a_b_c_Å": {"PBEsol": [2.976, 2.976, 2.976], "r²SCAN": [2.983, 2.983, 2.983], "RPBE": [3.021, 3.021, 3.021]}, "volume_per_atom_Å3": {"PBEsol": 13.18, "r²SCAN": 13.27, "RPBE": 13.79}, "bulk_modulus_GPa": {"PBEsol": 219, "r²SCAN": 221, "RPBE": 194}, "elastic_constants_in_PBEsol_GPa": {"C11": 337, "C12": 160, "C44": 136}}, "structure_in_PBEsol": {"point_group_within_0.04_Å": "m-3m", "in_words": "One Nb has 8 Ru at 2.62 Å, and lies on a site of Al, which in the perfect crystal has 8 neighbours at a mean 2.58 Å.", "nearest_atoms_Å": ["Nb 0.00 0.00 0.00", "Ru -1.51 -1.51 -1.51", "Ru -1.51 -1.51 1.51", "Ru 1.51 -1.51 -1.51", "Ru 1.51 -1.51 1.51", "Ru -1.51 1.51 -1.51", "Ru 1.51 1.51 -1.51", "Ru -1.51 1.51 1.51", "Ru 1.51 1.51 1.51"]}, "Bader_charges_and_volumes_in_PBEsol": "Nb +1.22 e and 11.9 Å³; the perfect host's Al +1.95 e and 5.3 Å³; the perfect host's Ru -1.95 e and 21.1 Å³", "elastic_dipole_eV": {"PBEsol": [6.6, 6.6, 6.6, 0.0, 0.0, 0.0], "r²SCAN": [7.3, 7.3, 7.3, 0.0, 0.0, 0.0], "RPBE": [6.1, 6.1, 6.1, 0.0, 0.0, 0.0]}, "relaxation_volume_Å3": {"PBEsol": 4.8, "r²SCAN": 5.3, "RPBE": 5.1}, "slopes_of_the_formation_energy": {"meV_per_%_of_biaxial_strain": {"(0 0 1)": {"PBEsol": -69, "r²SCAN": -79, "RPBE": -65}}, "meV_per_%_of_strain_under_uniaxial_stress": {"[1 0 0]": {"PBEsol": -23, "r²SCAN": -27, "RPBE": -22}}}, "agreement_of_the_methods": "Each of the defect's volumes and slopes has 3 methods. Of the 3 that aren't close to zero, they agree on every sign, and their range is a median 18% of the largest size.", "series_in_PBEsol": {"hydrostatic_pressure": {"volume_change_%": [-1.5, 0.0, 1.5], "pressure_GPa": [3.41, 0.0, -3.17], "defect": {"change_in_formation_energy_meV": [103, 0, -95], "mean_distance_from_Nb_to_its_8_nearest_Ru_Å": [2.605, 2.617, 2.63]}}, "biaxial_strain_on_(0 0 1)": {"strain_%": [-2.0, -1.0, 0.0, 1.0, 2.0], "stress_GPa": [-7.35, -3.56, 0.0, 3.35, 6.53], "volume_change_per_unit_strain": 1.05, "defect": {"change_in_formation_energy_meV": [166, 76, 0, -62, -109], "mean_distance_from_Nb_to_its_8_nearest_Ru_Å": [2.601, 2.609, 2.617, 2.626, 2.634]}}, "uniaxial_stress_along_[1 0 0]": {"strain_%": [-1.0, 0.0, 1.0], "stress_GPa": [-2.4, 0.0, 2.28], "volume_change_per_unit_strain": 0.36, "defect": {"change_in_formation_energy_meV": [26, 0, -21], "mean_distance_from_Nb_to_its_8_nearest_Ru_Å": [2.615, 2.617, 2.62]}}}, "run_times": ["PBEsol relaxation, in the DFT code (128 atoms): 32 s on 32 vCPUs (Intel Xeon).", "PBEsol relaxation and search for lower states of the perfect supercell, in the DFT code (128 atoms): 69 s on 32 vCPUs (AMD EPYC).", "PBEsol relaxation and search for lower states, in the DFT code (128 atoms): 243 s on 32 vCPUs (Intel Xeon).", "PBEsol relaxations and searches for lower states under strain of the perfect supercell, in the DFT code, 3 runs (128 atoms): 167 to 805 s each on 32 vCPUs (AMD EPYC).", "PBEsol relaxations and searches for lower states under strain, in the DFT code, 3 runs (128 atoms): 1,499 to 5,341 s each on 32 vCPUs (Intel Xeon).", "r²SCAN relaxation and search for lower states of the perfect supercell, in the DFT code (128 atoms): 114 s on 32 vCPUs (AMD EPYC).", "r²SCAN relaxation and search for lower states, in the DFT code (128 atoms): 1,691 s on 32 vCPUs (Intel Xeon).", "RPBE relaxation and search for lower states of the perfect supercell, in the DFT code (128 atoms): 80 s on 32 vCPUs (AMD EPYC).", "RPBE relaxation and search for lower states, in the DFT code (128 atoms): 471 s on 32 vCPUs (Intel Xeon)."]}